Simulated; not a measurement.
{"formula": "HfZr5Co6", "space_group": "Immm", "property": "orbital make-up of the electronic states", "method": {"name": "r²SCAN, with Löwdin's projections of the states", "program": "our DFT code", "known_error": "In our tests on 61 crystals, our DFT code and VASP agreed within 0.05 eV on a centre and 1 point on a share nine times in ten, but another choice of orbitals often changes a share by 10 to 60% of itself, and typically moves a centre by 0.1 eV, or by 0.3 for an early metal's d and 0.7 for a metal's p."}, "notes": ["Our DFT code projects the states on free atoms' orbitals, made orthogonal by Löwdin's method, and our own script averages over energy, so counts and shares are approximate.", "A shell's centre is the mean energy of the middle 80% of its filled states, over all its element's atoms, and its marks are the means around their 10% and 90% points. Its count includes its share of the bonds, so a formally empty shell has one too.", "Energies are from the Fermi level, and states are counted down to −12 eV, or −17 for Hf 5d and Zr 4d. A shell may have gaps between its marks, so its centre is a mean and needn't be a level. Weight in a distant band can pull a mark far out, and the centre too.", "Densities of states are of both spins, and are converged to about 5%, except beside narrow peaks and in dips. Those at the Fermi level are averaged over about 0.1 eV, so beside a steep edge they take in its tail.", "The rest of the states lies in shells that aren't named, such as most elements' outer s, or in no orbital, as between the atoms. Most metals' empty p shells aren't projected on, so their neighbours' counts and shares take in part of that weight.", "These states are calculated without spin–orbit coupling, which would split Hf 5d.", "The remaining notes are on the crystal's structure and ground state.", "r²SCAN puts the magnetic metals Cr, Fe and Co too low in energy beside many of their compounds, so one that has been made can seem unstable, most of all where that element is among its competing phases.", "r²SCAN can give a metal moments that are too large, or that the real one lacks, and can choose the wrong order."], "values": {"filled_shells": {"Hf 5d": {"electrons_per_atom": 3.1, "centre_eV": -2.49, "lower_mark_eV": -4.3, "upper_mark_eV": -0.7}, "Zr 4d": {"electrons_per_atom": 3.2, "centre_eV": -2.44, "lower_mark_eV": -4.3, "upper_mark_eV": -0.6}, "Co 3d": {"electrons_per_atom": 7.7, "centre_eV": -2.47, "lower_mark_eV": -3.8, "upper_mark_eV": -1.3}}, "states_at_the_fermi_level_per_eV_per_atom": 0.5, "mean_states_per_eV_per_atom_in_ranges_from_the_fermi_level": {"−1.5 to 0 eV": 0.8, "−0.3 to 0 eV": 0.48, "0 to 0.3 eV": 0.58, "0 to 1.5 eV": 0.97}, "shares_at_the_fermi_level_percent": {"Zr 4d": 54, "Co 3d": 18, "Hf 5d": 9, "the rest": 19}, "states_at_the_fermi_level_per_eV_per_atom_of_its_element": {"Hf 5d": 0.53, "Zr 4d": 0.65, "Co 3d": 0.19}}, "structure": {"cell": {"a": 4.529, "b": 6.403, "c": 13.591}, "sites": [["Hf", "2a", 0, 0, 0], ["Zr", "2d", 0.5, 0, 0.5], ["Zr", "4i", 0, 0, 0.3331], ["Zr", "4j", 0.5, 0, 0.166], ["Co", "4h", 0, 0.2524, 0.5], ["Co", "8l", 0, 0.2487, 0.1657]], "relaxed_in": "r²SCAN", "starting_structure": "a calculated one from the Alexandria database"}, "ground_state": {"method": "r²SCAN", "program": "our DFT code", "energy_above_hull_meV_per_atom": 1, "magnetic_order": "ferromagnetic"}, "notes_on_the_results": {"notes": ["Within 1.5 eV of the Fermi level the density of states, per eV and atom and averaged over about 0.1 eV, is highest (2.12) at +1.25 eV. Within 1.5 eV of the Fermi level it is lowest (0.44) at +0.90 eV."]}, "run_times": {"this_property": ["Our DFT code, r²SCAN single point with density of states (12 atoms, 8×8×8 k-mesh, 15×15×15 k-mesh for the density of states, spin-polarised): 5.6 min on 16 vCPUs (Intel Xeon)."]}}